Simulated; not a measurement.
{"formula": "CsZrBS4", "space_group": "P2_1/m", "property": "Bader charges", "method": {"name": "r²SCAN, with Bader's analysis of the density", "program": "our DFT code", "known_error": "In our tests on over 100 crystals, our DFT code's and VASP's mean charges of an element differed by 0.01 e in the median, and by about 0.3 e at most, in perchlorates, where our DFT code's match a calculation with all the electrons."}, "notes": ["Sites are numbered by element in the order of the structure's list, and are given only where an element's atoms differ by 0.05 e or more.", "A Bader charge is not an oxidation state: in a salt it's usually smaller, and in an alloy it also counts how the atoms share the space.", "Our own script averages the atoms' charges, and gives any maximum of the density on a bond between two like atoms of a non-metal or metalloid to those atoms.", "The remaining notes are on the crystal's structure and ground state.", "The gap in r²SCAN is typically 20 to 30% too narrow, by our tests."], "structure": {"cell": {"a": 5.843, "b": 6.416, "c": 9.066, "beta": 106.05}, "sites": [["Cs", "2e", 0.2228, 0.25, 0.4405], ["Zr", "2e", 0.6799, 0.25, 0.955], ["B", "2e", 0.1377, 0.25, 0.8485], ["S", "2e", 0.1291, 0.25, 0.0579], ["S", "2e", 0.8215, 0.25, 0.7138], ["S", "4f", 0.3235, 0.0095, 0.8145]], "relaxed_in": "r²SCAN", "starting_structure": "a calculated one from the Alexandria database"}, "values": {"mean_charges_e": {"Cs": 0.84, "Zr": 2.2, "B": 1.61, "S": -1.16}, "charges_of_unlike_sites_e": {"S1": -1.16, "S2": -1.2, "S3": -1.15}, "mean_basin_volumes_Å3": {"Cs": 37.3, "Zr": 12.8, "B": 3.7, "S": 27.4}}, "ground_state": {"method": "r²SCAN", "program": "our DFT code", "energy_above_hull_meV_per_atom": 29, "magnetic_order": "none"}, "run_times": {"this_property": ["Our DFT code, r²SCAN single point with Bader charges (14 atoms, 120 k-points): 49 s on 4 vCPUs (Intel Xeon)."]}}